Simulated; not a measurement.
{"material": "amorphous SiO₂/largely crystalline HfO₂ with an oxide layer of 75% Ge and 25% Ce", "family": "dipole layers between amorphous silica and largely crystalline hafnia", "design": {"dopant": "Ge", "codopant": "Ce", "share": 25}, "added_cations_1e14_per_cm2": {"Ce": 1.81, "Ge": 5.44}, "method": "Learned potentials made this structure. NEP89 quenched the two films, and PET-MAD relaxed them, and then, with every mass set to 25 u, melted the middle of the stack at 5000 K, held it at 3200 K for 4.5 ps, cooled it to 1400 K in 9 ps and then to 100 K, and relaxed it. r²SCAN at 500 eV (PAW, Γ point, dipole correction) then relaxed it for up to 12 steps, towards 0.12 eV/Å. Atoms tagged 0 stayed where the potentials put them, and those tagged 2 moved as one body. The undoped stacks' and crystalline oxides' values were calculated beforehand in the DFT code, with the same PAW files. A threshold shift is the vacuum step of a blank, which is the same stack with a layer of HfO₂, less this stack's.", "check_against_measurements": "This method missed its check: for six elements, differences between mean shifts were 0.32 V off, where 0.25 was allowed and predicting no change gives 0.44. That supports a large change's direction, and not its size. The other quantities are unchecked. No measured shift was compared for Ce. No measured shift was compared for Ge.", "limits": "There is no silicon channel, gate metal or fixed charge, and the layer was put at the interface by hand. The potentials have no explicit long-range electrostatics. PET-MAD's energies favour large dipoles more than r²SCAN's do, so it probably exaggerates differences between layers. The slab's free faces can set its gap. The melt's height is fixed by an assumed volume for each oxide, which the added thickness mostly repeats.", "note": "This is one small glass. Its step scatters from glass to glass by 0.6 to 1.2 V, depending on the layer, so only the mean of many is a prediction. A state's shares are as the DFT code divides it among the atoms, and another division would give other shares.", "zero_of_the_shifts": "The blank only adds HfO₂ to HfO₂, which should shift nothing, yet its vacuum step lies 0.26 ± 0.05 V from that of the stack with no layer, for an unknown cause. So the zero of these shifts is unsure by about that much, and those from the blank were mostly more negative than the measured ones.", "threshold_shift_of_all_cells_V": {"mean": -0.281, "standard_error": 0.07, "cells": 121, "mean_from_the_stack_with_no_layer": -0.006}, "r2SCAN": {"vacuum_step_hafnia_less_silica_eV": -1.259, "slab_gap_eV": 1.677, "highest_filled_state_shares": {"Si": 0.0, "O": 0.95, "Hf": 0.04, "Ge": 0.0, "Ce": 0.0}, "lowest_empty_state_shares": {"Si": 0.0, "O": 0.03, "Hf": 0.0, "Ge": 0.0, "Ce": 0.97}, "threshold_shift_V": -0.281, "largest_force_left_eV_per_angstrom": 0.271, "dopants": {"Ce": {"effective_coordination_number": 3.93, "oxygen_bond_angstrom": 2.135, "share_of_its_oxygens_on_Si": 0.56, "share_of_its_oxygens_on_Hf": 0.33}, "Ge": {"effective_coordination_number": 3.98, "oxygen_bond_angstrom": 1.754, "share_of_its_oxygens_on_Si": 0.18, "share_of_its_oxygens_on_Hf": 0.64}}, "Si_O_Si_bridges": 42, "oxygens_on_one_Si": 12, "O_O_bonds": 0}, "structure_from_the_learned_potentials": {"cell_angstrom": [10.5, 10.5, 30.0], "elements": "Si O Si O O O O Si Si Si O Si Si O O O O O Si O O O Si Si O O Si O O Si Si O Si O O O O O Si O O Si O O O O O Si Si O O O O Si Si O O O O O O Si Si O O O O Si O Si O O O Hf Hf O Hf Hf O Hf Hf O O O O O O O O O Hf Hf Hf O O O O O O O Hf Hf Hf Hf O O O O Hf O O O Hf O O Hf O O O O O Hf O O O O O Hf O O O O Hf O Hf Hf Hf Hf O O O O O Hf O O O Ge O O Ge Ge O Ge O O O O Ge O O Ce O O Ge O O Ce", "tags": "111110010000110110011101010101100001001110000101001011000001110010111011222111211211211111222111121211121212111112122212112122121112111112111221111111111111111111111111", "positions_angstrom": [[6.344, 7.081, 9.758], [0.504, 0.073, 12.408], [0.8, 3.569, 10.751], [3.367, 1.578, 12.327], [4.825, 4.618, 15.105], [4.228, 0.771, 6.238], [3.615, 0.023, 8.593], [10.238, 6.386, 10.382], [8.544, 1.323, 6.354], [1.654, 8.799, 6.859], [7.317, 7.693, 6.336], [6.32, 3.353, 6.391], [7.712, 6.077, 12.06], [7.305, 0.478, 10.089], [10.498, 6.438, 8.78], [6.375, 6.224, 11.148], [8.802, 6.773, 11.021], [3.289, 8.769, 6.69], [4.272, 9.977, 7.208], [6.563, 8.598, 10.224], [9.227, 8.953, 15.222], [8.027, 1.824, 12.589], [1.027, 1.058, 6.07], [5.791, 3.096, 9.405], [3.034, 5.487, 8.255], [4.79, 1.995, 10.065], [7.544, 6.204, 6.978], [2.821, 8.618, 12.065], [8.376, 9.32, 8.219], [0.158, 8.229, 15.342], [7.261, 3.075, 11.923], [3.107, 3.1, 7.365], [0.102, 6.146, 7.2], [7.594, 2.522, 5.806], [7.888, 10.376, 5.939], [7.162, 3.201, 10.283], [9.104, 5.886, 6.671], [1.35, 9.315, 8.4], [4.822, 1.624, 11.636], [9.812, 10.389, 10.06], [10.354, 4.867, 10.933], [2.081, 4.222, 7.9], [1.308, 1.248, 7.675], [0.946, 4.78, 6.892], [2.177, 1.953, 5.292], [1.722, 3.619, 12.061], [8.712, 1.345, 7.999], [6.748, 9.888, 11.162], [7.343, 9.203, 6.939], [6.665, 4.953, 6.398], [9.663, 1.016, 14.682], [1.139, 9.95, 5.812], [0.903, 8.318, 13.937], [4.013, 5.769, 9.471], [8.544, 0.18, 9.123], [5.803, 9.532, 7.33], [6.145, 2.661, 7.869], [0.892, 7.412, 6.55], [7.179, 6.339, 8.557], [5.694, 2.797, 12.368], [1.477, 3.65, 9.295], [0.305, 0.752, 10.971], [2.012, 0.276, 8.787], [4.918, 3.121, 5.554], [3.224, 6.128, 10.825], [10.025, 1.533, 5.71], [1.773, 0.736, 10.279], [2.337, 7.068, 11.785], [4.992, 4.492, 9.531], [3.613, 2.255, 6.064], [4.855, 7.092, 9.136], [8.866, 2.547, 19.728], [2.002, 9.562, 22.86], [9.008, 7.89, 23.99], [0.268, 5.454, 22.381], [10.196, 5.874, 20.294], [9.056, 2.518, 21.822], [0.52, 6.335, 17.634], [9.017, 4.464, 22.887], [7.996, 7.213, 15.382], [5.392, 7.408, 20.159], [7.258, 6.645, 24.118], [4.418, 10.064, 16.799], [7.308, 3.636, 21.399], [5.506, 1.498, 23.564], [10.159, 6.659, 15.613], [7.225, 1.168, 21.51], [10.334, 1.98, 17.148], [1.99, 5.151, 16.057], [2.606, 2.1, 19.744], [3.749, 0.163, 23.397], [7.25, 0.162, 23.408], [5.505, 7.899, 23.983], [2.91, 1.998, 17.159], [3.7, 3.545, 21.482], [7.588, 0.383, 17.871], [7.277, 3.782, 18.213], [3.76, 9.085, 24.7], [7.712, 9.533, 12.408], [9.008, 1.494, 23.58], [8.817, 4.504, 19.273], [6.985, 1.855, 19.017], [1.343, 3.25, 16.92], [3.768, 5.457, 22.38], [2.578, 9.88, 19.105], [2.007, 1.498, 23.562], [7.42, 6.001, 20.329], [1.997, 6.992, 22.183], [6.316, 9.383, 17.833], [3.82, 0.891, 21.531], [4.589, 4.811, 17.612], [5.275, 0.297, 19.176], [1.882, 2.527, 21.771], [5.518, 4.471, 22.877], [3.949, 8.534, 20.841], [0.247, 0.16, 23.407], [5.499, 6.991, 22.177], [3.758, 6.643, 24.12], [10.082, 4.58, 17.755], [0.254, 9.08, 24.708], [2.083, 2.841, 14.746], [6.341, 3.98, 16.354], [7.248, 9.083, 24.708], [5.456, 0.125, 11.829], [2.017, 4.468, 22.878], [0.258, 6.64, 24.127], [6.79, 8.634, 16.053], [7.273, 5.455, 22.38], [0.266, 3.612, 21.321], [10.25, 3.792, 15.236], [7.357, 5.636, 16.292], [5.507, 9.563, 22.848], [3.737, 3.98, 19.304], [2.039, 7.282, 18.747], [3.092, 8.573, 17.369], [8.98, 7.638, 20.137], [5.591, 2.648, 21.872], [2.004, 7.894, 23.988], [1.97, 4.383, 18.497], [7.104, 8.499, 19.557], [0.268, 1.14, 21.646], [9.011, 6.987, 22.182], [9.002, 9.558, 22.862], [1.988, 8.326, 20.462], [9.356, 7.197, 18.211], [1.134, 8.426, 16.625], [7.896, 4.493, 12.426], [3.77, 5.507, 16.149], [2.474, 10.5, 14.376], [5.318, 2.738, 19.831], [3.08, 1.625, 14.033], [1.754, 9.561, 13.1], [4.647, 1.561, 14.843], [3.652, 0.636, 19.767], [4.8, 7.966, 18.323], [7.714, 6.827, 13.48], [10.318, 2.284, 10.905], [0.064, 8.755, 20.505], [4.373, 1.3, 16.558], [4.134, 5.726, 20.319], [2.273, 6.231, 13.168], [1.058, 4.679, 13.795], [5.658, 2.185, 17.278], [0.874, 7.278, 11.096], [9.356, 2.365, 15.762], [7.643, 2.603, 15.512], [3.658, 7.222, 16.048], [7.889, 0.27, 14.096]]}, "structure_after_r2SCAN": {"cell_angstrom": [10.5, 10.5, 30.0], "elements": "Si O Si O O O O Si Si Si O Si Si O O O O O Si O O O Si Si O O Si O O Si Si O Si O O O O O Si O O Si O O O O O Si Si O O O O Si Si O O O O O O Si Si O O O O Si O Si O O O Hf Hf O Hf Hf O Hf Hf O O O O O O O O O Hf Hf Hf O O O O O O O Hf Hf Hf Hf O O O O Hf O O O Hf O O Hf O O O O O Hf O O O O O Hf O O O O Hf O Hf Hf Hf Hf O O O O O Hf O O O Ge O O Ge Ge O Ge O O O O Ge O O Ce O O Ge O O Ce", "tags": "111110010000110110011101010101100001001110000101001011000001110010111011222111211211211111222111121211121212111112122212112122121112111112111221111111111111111111111111", "positions_angstrom": [[6.336, 7.094, 9.747], [0.43, -0.098, 12.413], [0.655, 3.56, 10.676], [3.404, 1.737, 12.398], [4.903, 4.53, 15.399], [4.228, 0.771, 6.238], [3.615, 0.023, 8.593], [10.152, 6.206, 10.353], [8.544, 1.323, 6.354], [1.654, 8.799, 6.859], [7.317, 7.693, 6.336], [6.32, 3.353, 6.391], [7.685, 6.135, 12.11], [7.298, 0.507, 10.079], [10.498, 6.438, 8.78], [6.371, 6.288, 11.166], [8.83, 6.776, 11.101], [3.289, 8.769, 6.69], [4.272, 9.977, 7.208], [6.575, 8.619, 10.177], [9.219, 8.991, 15.263], [8.236, 1.925, 12.532], [1.027, 1.058, 6.07], [5.816, 3.122, 9.396], [3.034, 5.487, 8.255], [4.772, 2.09, 10.094], [7.544, 6.204, 6.978], [2.672, 8.463, 11.977], [8.376, 9.32, 8.219], [0.162, 8.282, 15.475], [7.331, 3.109, 11.908], [3.107, 3.1, 7.365], [0.102, 6.146, 7.2], [7.594, 2.522, 5.806], [7.888, 10.376, 5.939], [7.181, 3.228, 10.282], [9.104, 5.886, 6.671], [1.35, 9.315, 8.4], [4.828, 1.647, 11.642], [9.801, 10.339, 10.056], [9.957, 4.615, 10.502], [2.081, 4.222, 7.9], [1.308, 1.248, 7.675], [0.946, 4.78, 6.892], [2.177, 1.953, 5.292], [1.45, 3.892, 12.035], [8.712, 1.345, 7.999], [6.681, 9.911, 11.114], [7.343, 9.203, 6.939], [6.665, 4.953, 6.398], [9.951, 1.155, 14.701], [1.139, 9.95, 5.812], [0.898, 8.222, 14.051], [4.038, 5.764, 9.449], [8.544, 0.18, 9.123], [5.803, 9.532, 7.33], [6.145, 2.661, 7.869], [0.892, 7.412, 6.55], [7.179, 6.339, 8.557], [5.824, 2.682, 12.419], [1.524, 3.622, 9.312], [0.328, 0.642, 10.981], [2.012, 0.276, 8.787], [4.918, 3.121, 5.554], [3.327, 6.012, 10.865], [10.025, 1.533, 5.71], [1.804, 0.622, 10.321], [2.38, 6.844, 11.847], [5.08, 4.546, 9.454], [3.613, 2.255, 6.064], [4.84, 7.119, 9.138], [8.843, 2.43, 20.009], [1.99, 9.386, 23.146], [8.996, 7.715, 24.277], [0.257, 5.278, 22.668], [10.22, 5.756, 20.609], [9.042, 2.34, 22.117], [0.426, 6.37, 17.777], [9.006, 4.288, 23.174], [7.995, 7.159, 15.472], [5.312, 7.292, 20.466], [7.247, 6.47, 24.404], [4.436, 9.974, 17.019], [7.294, 3.44, 21.743], [5.494, 1.322, 23.851], [10.134, 6.733, 15.818], [7.229, 0.98, 21.822], [10.361, 1.948, 17.309], [2.102, 5.02, 16.331], [2.63, 1.927, 20.007], [3.737, -0.013, 23.684], [7.238, -0.014, 23.695], [5.494, 7.723, 24.27], [3.017, 1.989, 17.345], [3.701, 3.384, 21.747], [7.636, 0.184, 18.221], [7.389, 3.694, 18.393], [3.749, 8.909, 24.987], [7.627, 9.613, 12.392], [8.997, 1.318, 23.867], [8.896, 4.386, 19.562], [7.016, 1.75, 19.207], [1.411, 3.212, 17.234], [3.757, 5.281, 22.667], [2.566, 9.713, 19.387], [1.996, 1.322, 23.849], [7.503, 5.786, 20.607], [1.985, 6.816, 22.47], [6.334, 9.226, 18.165], [3.819, 0.721, 21.814], [4.695, 4.712, 17.927], [5.267, 0.184, 19.423], [1.875, 2.352, 22.049], [5.507, 4.295, 23.164], [3.886, 8.399, 21.164], [0.236, -0.016, 23.694], [5.487, 6.815, 22.464], [3.746, 6.468, 24.407], [10.176, 4.559, 18.036], [0.242, 8.904, 24.995], [2.15, 2.717, 14.805], [6.485, 3.874, 16.541], [7.236, 8.908, 24.995], [5.332, 0.093, 11.712], [2.006, 4.292, 23.165], [0.247, 6.464, 24.414], [6.818, 8.336, 16.468], [7.262, 5.279, 22.666], [0.253, 3.444, 21.589], [10.372, 3.862, 15.46], [7.574, 5.457, 16.267], [5.496, 9.388, 23.135], [3.799, 3.824, 19.596], [1.952, 7.194, 18.905], [3.088, 8.514, 17.602], [8.964, 7.502, 20.475], [5.586, 2.459, 22.16], [1.993, 7.718, 24.275], [2.041, 4.18, 18.833], [7.061, 8.323, 19.912], [0.261, 0.976, 21.936], [9.0, 6.812, 22.469], [8.99, 9.382, 23.149], [1.943, 8.11, 20.705], [9.335, 7.14, 18.524], [1.154, 8.516, 16.734], [7.844, 4.547, 12.465], [3.872, 5.41, 16.486], [2.565, 10.362, 14.27], [5.387, 2.612, 20.091], [3.161, 1.508, 14.102], [1.72, 9.407, 13.097], [4.673, 1.422, 14.995], [3.648, 0.46, 20.047], [4.742, 7.89, 18.64], [7.668, 6.888, 13.536], [10.385, 2.17, 10.932], [0.06, 8.612, 20.848], [4.431, 1.208, 16.729], [4.09, 5.601, 20.607], [2.515, 6.171, 13.313], [1.309, 4.617, 14.017], [5.784, 2.037, 17.414], [0.866, 6.744, 11.272], [9.498, 2.394, 15.872], [7.775, 2.515, 15.621], [3.681, 7.117, 16.346], [8.251, 0.349, 13.972]]}, "run_times": ["melt and quench of 2 cells with the learned potential PET-MAD, 64 runs (168 atoms): 2,099 to 6,248 s each on 4 vCPUs (AMD EPYC, Intel Xeon).", "r²SCAN relaxation, 127 runs (168 atoms): 336 to 10,335 s each on 16 vCPUs (AMD EPYC, Intel Xeon).", "HSE06 single point, 4 runs (168 atoms): 605 to 1,280 s each on 16 vCPUs (AMD EPYC, Intel Xeon)."]}